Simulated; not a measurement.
{"formula": "Sn2VF6", "space_group": "C2/c", "property": "Bader charges", "method": {"name": "r²SCAN+U (U = 1 eV on V), with Bader's analysis of the density", "program": "our DFT code", "known_error": "In our tests on over 100 crystals, our DFT code's and VASP's mean charges of an element differed by 0.01 e in the median, and by about 0.3 e at most, in perchlorates, where our DFT code's match a calculation with all the electrons."}, "notes": ["A Bader charge is not an oxidation state: in a salt it's usually smaller, and in an alloy it also counts how the atoms share the space.", "Our own script averages the atoms' charges, and gives any maximum of the density on a bond between two like atoms of a non-metal or metalloid to those atoms.", "The values leave out spin–orbit coupling.", "The remaining notes are on the crystal's structure and ground state.", "In our tests on five chlorides and bromides, the gap in r²SCAN with a U was up to 1.5 eV too narrow. We have tested no fluoride, whose gap may be several eV too narrow.", "r²SCAN+U can choose the wrong magnetic order, or give one to a crystal that really has none."], "caution": "The crystal's structure or ground state is in some doubt; see the notes after the results.", "structure": {"cell": {"a": 9.274, "b": 11.608, "c": 5.293, "beta": 102.8}, "sites": [["Sn", "8f", 0.1512, 0.1218, 0.0961], ["V", "4e", 0, 0.4238, 0.25], ["F", "8f", 0.1083, 0.1507, 0.4618], ["F", "8f", 0.1252, 0.4436, 0.6267], ["F", "8f", 0.1365, 0.3044, 0.097]], "relaxed_in": "r²SCAN+U (U = 1 eV on V)", "starting_structure": "a calculated one from the Alexandria database"}, "values": {"mean_charges_e": {"Sn": 1.6, "V": 1.64, "F": -0.81}, "mean_basin_volumes_Å3": {"Sn": 20.9, "V": 10.9, "F": 14.4}}, "ground_state": {"method": "r²SCAN+U", "program": "our DFT code", "energy_above_hull_meV_per_atom": 88, "magnetic_order": "antiferromagnetic"}, "notes_on_the_results": {"notes": ["The remaining notes are on the crystal's structure and ground state.", "The crystal's relaxation moved far from the starting structure."]}, "run_times": {"this_property": ["Our DFT code, r²SCAN+U single point with Bader charges (18 atoms, 144 k-points, spin-polarised): 63 s on 16 vCPUs (AMD EPYC)."]}}